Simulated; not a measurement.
{"formula": "CdGeP2", "space_group": "I-42d", "property": "point defect", "of": {"defect": "Li on Cd's site"}, "method": {"name": "r²SCAN supercell at one k-point, searched from several starting structures in PBEsol, corrected for its size, and set against HSE06's band edges", "program": "VASP 6.6.1, with our DFT code for the band edges and the permittivity, and pydefect 0.10.1 for the correction", "known_error": "Twenty-four acceptors' levels were 0.26 eV from measured ones on average, and mostly too deep; formation energies were 0.5 eV off for Schottky and Frenkel pairs, nearly all in halides, and a like calculation of neutral oxygen vacancies was 0.8 eV off."}, "notes": ["Charges from +3 to −1 were calculated, in a supercell of 48 atoms whose images lie 10.6 Å apart. There, at one mean-value k-point, away from Γ, VASP relaxed 13 defect structures with PBEsol, and then, with r²SCAN, the best at each charge that the defect held. A relaxation stops, often at its first step in the second functional, once it is predicted to gain under 4 meV more in the first or 8 meV in the second, and that gain is counted. One that runs out of steps may have up to 50 meV left. The size correction (after Kumagai and Oba) uses a static permittivity of 13.2 to 13.3 by axis.", "Only the nearest neighbours are listed, so longer bonds may be left out.", "The remaining notes are on the crystal's structure and ground state.", "The gap in r²SCAN is typically 20 to 30% too narrow, by our tests."], "caution": "Some of these results are doubtful; see the notes after them.", "values": {"host_band_gap_eV": 1.67, "stable_charges": [0, -1], "transition_levels": [{"charges": "0/-1", "above_valence_band_eV": 0.02, "below_conduction_band_eV": 1.65, "kind": "shallow acceptor"}], "formation_energy_with_fermi_level_at_valence_band_top_eV": {"0": 1.05, "-1": 1.08}, "formation_energy_with_fermi_level_in_mid_gap_eV": 0.24, "growth_for_these_energies": {"favours_the_defect": "most", "chemical_potentials_from_elements_at_0_K_eV": {"Li": -1.16, "Cd": -0.42}, "in_equilibrium_with": ["elemental Ge", "solid LiP₂ (structure by analogy)"]}}, "structure": {"cell": {"a": 5.76, "c": 10.828}, "sites": [["Cd", "4a", 0, 0, 0], ["Ge", "4b", 0, 0, 0.5], ["P", "8d", 0.2834, 0.25, 0.125]], "relaxed_in": "r²SCAN", "starting_structure": "a measured one from the Crystallography Open Database"}, "ground_state": {"method": "r²SCAN", "program": "our DFT code", "energy_above_hull_meV_per_atom": 0, "magnetic_order": "none"}, "notes_on_the_results": {"notes": ["Aligned by the mean electrostatic potential, HSE06's valence-band top lies 0.26 eV below r²SCAN's, and its conduction-band bottom 0.15 eV above r²SCAN's, whose gap is 1.26 eV with the supercell's settings. Unless it is said below, a deep level stays put while those edges move, so its depth changes by that edge's shift.", "The level (0/−1) is shallow: no deeper state of its hole was found by a search that began in PBEsol, and a hydrogen-like model with a calculated band mass of 0.31 free-electron masses binds it by roughly 0.024 eV.", "At a charge of −1, it has 4 P at 2.46 Å, where Cd had 4 P at 2.56 Å.", "With the Fermi level at the valence-band top, the formation energy is 3.25 eV at a charge of +3, 2.43 eV at +2 and 1.90 eV at +1. By these runs those charges are never stable, and in a larger cell the defect may not keep them.", "With the Fermi level less than 0.59 eV below the conduction-band bottom its energy is below zero, so it would form until it had pushed the Fermi level back."]}, "run_times": {"this_property": ["Our DFT code, r²SCAN single point (8 atoms, 75 k-points): 7 s on 4 vCPUs (Intel Xeon).", "Our DFT code, HSE06 single point with band energies (8 atoms, 75 k-points, bands at 3 k-points): 31 s on 16 vCPUs (AMD EPYC).", "Our DFT code, r²SCAN single point with band energies (8 atoms, 5×5×5 k-mesh, bands at 4 k-points): 11 s on 4 vCPUs (Intel Xeon).", "Our DFT code, r²SCAN DFPT Γ-point phonons, permittivity and Born charges with their ground state (8 atoms, 147 k-points, 256-point k-mesh for the field's response in a reduced basis): 2.2 min on 16 vCPUs (AMD EPYC).", "Our DFT code, r²SCAN DFPT permittivity and Born charges with their ground state (8 atoms, 600 k-points, 1,152-point non-uniform k-mesh for the field's response in a reduced basis): 15 min on 16 vCPUs (Intel Xeon).", "pydefect, finite-size charge corrections, 14 runs: 1 to 3 s each on 4 vCPUs, summing to 28 s.", "Its runs, timed or not, include those on the perfect crystal, and any on an element, but not those behind its hull of competing phases."]}}